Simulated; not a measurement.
{"formula": "BeGa2S4", "space_group": "I-42m", "property": "effective masses", "method": {"name": "r²SCAN without spin–orbit coupling or phonons, as the bare bands' conductivity masses, averaged over each edge's carriers at 300 K", "program": "The DFT code and BoltzTraP2 26.3.1", "known_error": "In our tests against HSE06 with spin–orbit coupling, r²SCAN's mean masses were 8% off for the electrons of 12 semiconductors and 13% off for the holes of nine, which were mostly too light."}, "notes": ["A carrier's mass is the harmonic mean over directions.", "The distance to the next band is the least at one k-point, among the states within 0.1 eV of the edge.", "Spin–orbit coupling splits a degenerate valence top, and can make the holes' density-of-states mass lighter.", "The remaining notes are on the crystal's structure and ground state.", "The gap in r²SCAN is typically 20 to 30% too narrow, by our tests."], "values": {"electron_mass_mₑ": 0.28, "electron_masses_by_direction_mₑ": {"in the ab plane": 0.24, "along c": 0.42}, "electron_density_of_states_mass_mₑ": 0.29, "effective_density_of_conduction_states_at_300_K_per_cm3": 3.9e+18, "conduction_bottom_at": "Γ", "distance_to_the_next_conduction_band_eV": 0.65, "hole_mass_mₑ": 1.1, "hole_masses_by_direction_mₑ": {"in the ab plane": 1.1, "along c": 1.0}, "hole_density_of_states_mass_mₑ": 2.5, "effective_density_of_valence_states_at_300_K_per_cm3": 9.9e+19, "valence_top_at": "Γ", "distance_to_the_next_valence_band_eV": 0.0}, "structure": {"cell": {"a": 5.174, "c": 10.086}, "sites": [["Be", "2a", 0, 0, 0], ["Ga", "4d", 0, 0.5, 0.25], ["S", "8i", 0.2428, 0.2428, 0.114]], "relaxed_in": "r²SCAN", "starting_structure": "a calculated one, made by putting other elements into a structure from the Materials Project or the Crystallography Open Database and relaxing it with the learned potential PET-OMat"}, "ground_state": {"method": "r²SCAN", "program": "dft", "energy_above_hull_meV_per_atom": 0, "magnetic_order": "none"}, "notes_on_the_results": {"notes": ["Two bands meet at the valence top, to within 5 meV."]}, "run_times": {"this_property": ["r²SCAN single point with band energies, 3 runs (7 atoms, 75 k-points): from 11 s (bands at 48 k-points) to 28 s (bands at 234 k-points) on 4 vCPUs (Intel Xeon), summing to 59 s.", "r²SCAN single point with band energies, 3 runs (7 atoms, 75 k-points): from 4 s (bands at 258 k-points) to 11 s (bands at 320 k-points) on 16 vCPUs, summing to 20 s.", "BoltzTraP2, band interpolation and Boltzmann transport (7 atoms, 4 bands, 710 irreducible k-points): 37 s on 4 vCPUs (AMD EPYC).", "Together these used 12 vCPU-minutes."]}}